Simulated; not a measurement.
{"formula": "Mg2Ag5Sn2", "space_group": "Amm2", "property": "Mössbauer parameters", "of": {"nucleus": "119Sn"}, "method": {"name": "r²SCAN", "program": "dft", "known_error": "In our tests its isomer shifts missed 27 measured ones by 0.12 mm/s on average, and its splittings were typically a quarter off, and too large for tin(II)."}, "notes": ["The parameters are for atoms at rest. Velocities are for the γ ray of 23.87 keV. The splitting has the sign of eQVzz, for the excited level's tabulated quadrupole moment Q of −132 mb (Stone, IAEA, INDC(NDS)-0833, 2021). A site's number counts its element's sites in the structure's order.", "The isomer shift is against CaSnO₃ or SnO₂, from the density at the nucleus by a straight line that is fitted to the measured shifts of 27 sites. How well it ranks similar crystals hasn't been tested.", "Spin–orbit coupling is left out, which can move the gradients at and beside Sn. In our tests it moved some heavy elements' by next to nothing, and Bi's in Bi₂Se₃ by over half.", "The remaining notes are on the crystal's structure and ground state.", "r²SCAN puts grey tin, the reference for Sn, about 0.1 eV per atom too far below white tin, the metal (against the real difference in Mehl et al., arXiv:2010.07168). So a metal's formation energy can be about 0.1 eV too high for each Sn atom, as our fit to measured intermetallics also finds, with a wide scatter. That changes its energy above the hull only where elemental Sn is a competing phase."], "values": {"sites": {"Sn1": {"isomer_shift_mm_per_s": 2.25, "quadrupole_splitting_mm_per_s": 0.47, "Vzz_1e21_V_per_m2": -5.55, "asymmetry": 0.31, "Vzz_axis": "along c (towards a neighbouring Ag)"}, "Sn2": {"isomer_shift_mm_per_s": 2.17, "quadrupole_splitting_mm_per_s": -0.89, "Vzz_1e21_V_per_m2": 10.2, "asymmetry": 0.59, "Vzz_axis": "along c"}}, "mean_isomer_shift_mm_per_s": 2.21}, "structure": {"cell": {"a": 8.389, "b": 4.622, "c": 9.292}, "sites": [["Mg", "4c", 0.296, 0, 0], ["Ag", "2a", 0, 0, 0.1346], ["Ag", "4c", 0.1772, 0, 0.7114], ["Ag", "4c", 0.3319, 0, 0.315], ["Sn", "2a", 0, 0, 0.436], ["Sn", "2b", 0.5, 0, 0.6157]], "relaxed_in": "r²SCAN", "starting_structure": "a calculated one from the Alexandria database"}, "ground_state": {"method": "r²SCAN", "program": "dft", "energy_above_hull_meV_per_atom": 108, "magnetic_order": "none"}, "notes_on_the_results": {"notes": ["By Löwdin's projections, Sn1's valence shell holds 1.72 s and 3.39 p electrons, of which the p orbital along the axis of Vzz holds 1.14 electrons, and the two across it 1.12 each on average; Sn2's valence shell holds 1.74 s and 3.67 p electrons, of which the p orbital along the axis of Vzz holds 1.15 electrons, and the two across it 1.26 each on average. These counts move charge from anions to cations, so they compare only between sites with like neighbours, and to about 0.03 electron. In our tests an imbalance of under 0.2 electron followed the gradient poorly. In a few test crystals an s electron was worth about +3.6 mm/s of shift, and a p electron −0.4."]}, "run_times": {"this_property": ["r²SCAN single point with electric field gradients, 2 runs (9 atoms): 23 s (1,024 k-points) and 33 s (2,160 k-points) on 16 vCPUs (AMD EPYC).", "r²SCAN single point (9 atoms, 540 k-points): 49 s on 4 vCPUs (AMD EPYC).", "Together these used 18 vCPU-minutes."]}}